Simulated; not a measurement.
{"formula": "Sr3AlSb3", "space_group": "Cmce", "property": "Seebeck coefficient against doping and temperature", "of": {"carriers": "holes"}, "method": {"name": "Boltzmann equation at a constant relaxation time, on HSE06's bands with spin–orbit coupling, as our own script fitted them to its levels and r²SCAN's", "program": "The DFT code and BoltzTraP2 26.3.1", "known_error": "In our tests on 16 doped crystals with gaps under 1 eV in r²SCAN, it missed 66 measured coefficients by 20 μV/K in the median, and nine in ten by under 70. Our checks add no k-points between the lines that a note describes, so a value can occasionally be off by several times what they show, above all where many bands cross near an edge, as in a supercell."}, "notes": ["Each mass is that of one parabolic band with as many holes and the same conductivity or Seebeck coefficient. Those are of the holes alone, and count the undoped crystal's own among them.", "The values without an axis are for grains of all orientations side by side.", "While one sign of carrier conducts, the coefficient depends on how the relaxation time changes with energy, and not on its length. The second set of values has scattering in proportion to the density of states, which in doped crystals missed measurements by more, nearly always falling short, and sometimes had the wrong sign.", "The highest power factor is sought among the dopings of 10¹⁷ to 10²¹ per cm³ that give the coefficient the carriers' own sign, and leave the Fermi level within 0.5 eV of the gap.", "Doping only moves the Fermi level in the static crystal's bands, which is crude at 10²¹ per cm³. Phonon drag and polarons are left out, and whether the crystal can be so doped or so heated isn't calculated.", "The remaining notes are on the crystal's structure and ground state.", "Without spin–orbit coupling, a narrow gap in r²SCAN+rVV10 of a compound of Sb, Te, Hg or Tl can be too wide as well as too narrow.", "With spin–orbit coupling a gap in r²SCAN+rVV10 is usually too narrow, so it needn't be nearer the real one than the gap without."], "caution": "Some of these results are doubtful; see the notes after them.", "structure": {"cell": {"a": 20.419, "b": 6.906, "c": 13.525}, "sites": [["Sr", "8f", 0, 0.1888, 0.1466], ["Sr", "16g", 0.1758, 0.1968, 0.8702], ["Al", "8d", 0.4138, 0, 0], ["Sb", "8f", 0, 0.2126, 0.3929], ["Sb", "16g", 0.1605, 0.2114, 0.6223]], "relaxed_in": "r²SCAN+rVV10", "starting_structure": "a calculated one from the Materials Project"}, "values": {"net_doping_per_cm3": [1e+18, 1e+19, 1e+20, 1e+21], "seebeck_coefficient_microvolt_per_K": {"300 K": [457, 266, 106, 25], "600 K": [555, 358, 174, 47], "900 K": [454, 409, 220, 67]}, "seebeck_coefficient_with_scattering_by_density_of_states_microvolt_per_K": {"300 K": [383, 199, 67, -12], "600 K": [489, 295, 119, -10], "900 K": [312, 344, 158, 1]}, "seebeck_coefficient_by_axis_microvolt_per_K": {"a": {"300 K": [479, 284, 109, 21], "600 K": [563, 366, 176, 37], "900 K": [478, 411, 219, 55]}, "b": {"300 K": [466, 274, 109, 34], "600 K": [563, 367, 181, 61], "900 K": [453, 421, 233, 84]}, "c": {"300 K": [439, 250, 100, 19], "600 K": [543, 347, 165, 39], "900 K": [438, 398, 210, 57]}}, "conductivity_over_relaxation_time_1e18_per_ohm_m_s": {"300 K": [0.048, 0.48, 4.5, 27], "600 K": [0.044, 0.43, 4.1, 26], "900 K": [0.047, 0.38, 3.6, 23]}, "conductivity_over_relaxation_time_by_axis_1e18_per_ohm_m_s": {"a": {"300 K": [0.037, 0.37, 3.9, 24], "600 K": [0.037, 0.37, 3.6, 22], "900 K": [0.04, 0.33, 3.1, 19]}, "b": {"300 K": [0.043, 0.43, 4.3, 31], "600 K": [0.041, 0.41, 4.0, 30], "900 K": [0.048, 0.38, 3.6, 27]}, "c": {"300 K": [0.066, 0.63, 5.3, 26], "600 K": [0.053, 0.52, 4.7, 25], "900 K": [0.054, 0.43, 4.0, 22]}}, "undoped_seebeck_coefficient_microvolt_per_K": {"600 K": -53, "900 K": -36}, "undoped_seebeck_coefficient_with_scattering_by_density_of_states_microvolt_per_K": {"600 K": -328, "900 K": -195}, "undoped_seebeck_coefficient_by_axis_microvolt_per_K": {"a": {"600 K": -5, "900 K": 31}, "b": {"600 K": -112, "900 K": -60}, "c": {"600 K": -34, "900 K": -59}}, "undoped_conductivity_over_relaxation_time_1e18_per_ohm_m_s": {"600 K": 0.0011, "900 K": 0.029}, "undoped_conductivity_over_relaxation_time_by_axis_1e18_per_ohm_m_s": {"a": {"600 K": 0.00087, "900 K": 0.023}, "b": {"600 K": 0.0011, "900 K": 0.031}, "c": {"600 K": 0.0013, "900 K": 0.034}}, "undoped_carriers_of_each_sign_per_cm3": {"600 K": 1.1e+16, "900 K": 3.6e+17}, "fermi_level_below_the_valence_band_top_eV": {"300 K": [-0.07, 0.0, 0.1, 0.36], "600 K": [-0.2, -0.08, 0.07, 0.34], "900 K": [-0.35, -0.18, 0.02, 0.32]}, "conductivity_mass_in_electron_masses": {"300 K": [0.58, 0.59, 0.63, 1.0], "600 K": [0.65, 0.65, 0.68, 1.1], "900 K": [0.74, 0.75, 0.79, 1.2]}, "seebeck_mass_in_electron_masses": {"300 K": [0.76, 0.78, 0.83, 0.83], "600 K": [0.81, 0.81, 0.82, 0.79], "900 K": [0.82, 0.82, 0.82, 0.76]}, "highest_power_factor_over_relaxation_time_1e10_W_per_m_K2_s": {"300 K": 5.2, "600 K": 13, "900 K": 19}, "doping_at_that_power_factor_per_cm3": {"300 K": 7e+19, "600 K": 1e+20, "900 K": 2e+20}, "seebeck_coefficient_at_that_power_factor_microvolt_per_K": {"300 K": 129, "600 K": 152, "900 K": 165}, "gap_of_these_bands_eV": 0.83}, "ground_state": {"method": "r²SCAN+rVV10", "program": "dft", "energy_above_hull_meV_per_atom": 0, "magnetic_order": "none"}, "notes_on_the_results": {"notes": ["The bands are r²SCAN's, corrected by a fit to HSE06's own levels at 34 k-points. Near the edges the fit misses a point that is left out of it by about 2 meV, on average.", "The bands have a gap of 0.83 eV, against a gap of 0.66 eV in r²SCAN with spin–orbit coupling.", "The sums count the calculated bands' states within 1.2 eV of the band edges, with BoltzTraP2's limit on the Fermi function's argument (fd._FD_XMAX) set to 60. For the second set, our script finds the mean squared velocity at each energy in bins of 0.005 meV, on up to eight randomly shifted k-meshes.", "BoltzTraP2 interpolated the bands from 414 k-points that symmetry leaves distinct, and misses further points near the edges by about 1 meV. The crystal's lattice planes lie up to 13.5 Å apart, so each k-point near a band edge was put on a line of 16 across the zone, at right angles to those planes. As a check, the sums were repeated with lines of half as many, and with a Fourier series that is smoother from one line to the next, each time with other random shifts. That changes the given tables of Seebeck coefficients and conductivities by 4% or less, with a coefficient's size taken as at least 86 μV/K and at most 500.", "The undoped crystal's own electrons and holes change the coefficient by 10 μV/K or more up to 10¹⁸ per cm³ at 900 K, and the second set's often at heavier doping and lower temperature too. Those values hang on the gap, and on giving electrons and holes the same relaxation time.", "The undoped values hang on the gap, and the coefficient above all on the assumption that electrons and holes have the same relaxation time. At 600 K they hold only for a perfect crystal, since a real one's defects can outnumber so few carriers. At 300 K so few carriers cross the gap that they aren't given.", "The remaining notes are on the crystal's structure and ground state.", "The ground state's band edges weren't searched for again with spin–orbit coupling, so its gap with that may be too wide."]}, "run_times": {"this_property": ["r²SCAN single point, 2 runs (28 atoms): 23 s (12 k-points) and 37 s (48 k-points) on 4 vCPUs.", "r²SCAN single point with band energies, 2 runs (28 atoms, 45 k-points): 31 s (bands at 4 k-points) and 2.0 min (bands at 49 k-points) on 4 vCPUs.", "r²SCAN+SOC single point with band energies, 5 runs (28 atoms, 24 k-points): from 54 s (bands at 4 k-points) to 3.5 min (bands at 35 k-points) on 16 vCPUs, summing to 10 min.", "Gaussian-process model of a hybrid's correction to the bands, 3 runs: 1 to 2 s each on 4 vCPUs (AMD EPYC), summing to 4 s.", "HSE06+SOC single point with band energies, 5 runs (28 atoms, 6 k-points, bands at 6 k-points, light settings): 5.1 to 7.9 min each on 32 vCPUs (Intel Xeon), summing to 33 min.", "r²SCAN+SOC single point with band energies, 7 runs (28 atoms, 24 k-points): from 2.6 min (bands at 48 k-points) to 6.6 min (bands at 47 k-points) on 16 vCPUs (Intel Xeon), summing to 37 min.", "BoltzTraP2, band interpolation and Boltzmann transport, 3 runs (28 atoms, 21 bands): from 10 s (218 irreducible k-points) to 14 s (414 irreducible k-points) on 4 vCPUs (Intel Xeon), summing to 37 s.", "Together these used 31 vCPU-hours."]}}